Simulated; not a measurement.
{"film": "amorphous In–Ga oxide (In:Ga = 3:1)", "defect": "one added H", "method": "Plane-wave PAW DFT in VASP 6.6.1, with the potentials In_d, Ga_d_GW, Zn, O and H, at 450 eV, in a periodic amorphous cell of about 72 metal atoms, made self-consistent at the one k-point (¼, ¼, ¼). Each run begins with a rough one in PBEsol, which in a charged cell gives a BRMIX warning, as it starts from neutral atoms. Every run is a single point at a structure that r²SCAN relaxed in our DFT code, in a cell that a learned potential had quenched. A defect's structure is a minimum from a search about one site. It needn't be the lowest there, nor its charge the stable one. The cell has one defect for about 100 O, and a uniform background cancels any charge. Its O are matched to the perfect film's by the least movement, which also names any vacant site, and a distance from the defect is from the nearest of that site and its H. r²SCAN and LAK are meta-GGAs, and HSE06 is a screened hybrid. A quadrupole coupling, as NMR sees it, is C_Q = eQV_zz/h, where V_zz is the largest principal value in size of the electric field gradient at the nucleus, with the atoms at rest and no spin. η is that tensor's asymmetry, from 0 to 1, and near 1 the sign of C_Q means little. Q is 2.85783 for ²H, −25.58 for ¹⁷O, 772 for ¹¹⁵In, 107 for ⁷¹Ga and 122 for ⁶⁷Zn, in mb (Pyykkö, Mol. Phys. 116, 1328, 2018), the last good to 8%. The cores are frozen, so their polarisation is left out. The atoms described are any H, any hydroxyl's O, the nearest metal to any H on metal and, where electrons are trapped, the nearby metal or pair of metals whose spheres gain most s electrons in r²SCAN. Beside an H, those must also match the metals that hold the electrons in our DFT code. If that leaves no O or no metal, the most changed one is added, which is that within 4 Å whose 1s level the defect moves most, up or down. In, Ga and Zn count as bonded to O within 2.65, 2.35 and 2.5 Å, and to H within 2.45, 2.2 and 2.25, and H to O within 1.3.", "film's_making": "The film is modelled by 8 cubic, periodic and stoichiometric cells of 180 atoms, with no surface and no hydrogen of their own. A learned potential cooled each from a melt, at 10 K/ps from 1,900 to 700 K, at no pressure. r²SCAN relaxed the cells to zero pressure, though a cube keeps a shear stress of about 1 GPa, and aged them: it put a vacancy (neutral, and +2) or a proton at each O, or a hydride beside each metal atom, relaxed, undid that and relaxed again, and kept any form that was over 0.04 eV lower with no O–O or metal–metal bond. A wider search can still find lower ones. A sputtered or ALD film isn't made so, and its structure may differ.", "known_errors": "Against PySCF's r²SCAN with all electrons in 11 small molecules, the gradients at In, Ga and Zn were on average 10 to 12% too small with the usual potentials, and 2 to 4% with semicore ones, which free the next s and p shells. With either they were about 4% too small at O, and 3% too large at H. In four cells of amorphous InGaZnO₄, semicore potentials raised In's by 10%, Ga's by 9% and Zn's by 4%. No value here is corrected for that. In five defects' cells with the usual potentials, a cutoff of 600 eV or four k-points moved an element's in r²SCAN by under 1% on average. No larger cell was tried, and no second code has repeated a film.", "lab_check": "Against seven measured couplings of Zn, Ga and O in crystalline oxides and hydroxides, r²SCAN's median miss was 20%, which misses our bar of 15%, LAK's 20% and HSE06's 18%. r²SCAN's were 20 to 26% too small at three Ga, 43% at the one Zn, and up to 17% too large at three O. With semicore potentials, which we tried afterwards, its median miss was 18%. We found none at In or H, or in a film.", "series": "Quadrupole couplings: added H atoms in amorphous In–Ga oxide (In:Ga = 3:1)", "cell": {"name": "cell 1, site 148", "atoms_with_no_defect": "In54 Ga18 O108", "side_Å": 13.27, "film's_density_g/cm³": 6.51}, "charge": "+1", "hydrogen_is": "a hydroxyl", "atoms_within_4_Å_of_the_defect_or_described_below,_by_their_numbers_in_this_cell,_xyz_in_Å": "H 180: 0.00 0.00 0.00; O 142: 0.64 -0.74 -0.10; O 141: -1.18 1.40 -0.43; Ga 58: 2.39 -0.01 0.12; O 91: 1.61 1.56 -0.85; In 33: -0.04 1.26 -2.17; Ga 63: -0.13 -2.52 0.13; In 0: -2.52 0.17 0.50; O 111: -1.94 -1.69 -0.35; O 148: 0.18 -2.46 2.02; O 163: 2.55 1.26 1.51; O 150: -2.06 -0.18 2.49; O 135: -0.53 -0.47 -3.15; In 40: 1.36 2.91 0.82; O 93: -0.43 2.82 2.11; O 74: 1.27 -3.30 -0.82; O 126: 3.12 -1.40 1.31; O 168: 3.38 -0.94 -1.24; In 37: -0.50 -1.14 3.58; In 4: -2.16 -1.64 -2.66; In 48: -1.82 3.34 0.53; Ga 60: 2.04 -2.33 2.53", "nuclei": [{"nucleus": "²H of atom 180", "is": "a hydroxyl's H", "neighbours_(and_how_many_O_each_metal_has)": "nearest O at 0.978 and 1.88 Å; its O has Ga at 1.91 Å (5 O), Ga at 1.95 Å (5 O)", "C_Q_MHz": {"r²SCAN": 0.244, "LAK": 0.243, "HSE06": 0.246}, "η": {"r²SCAN": 0.1, "LAK": 0.1, "HSE06": 0.09}}, {"nucleus": "¹⁷O of atom 142", "is": "a hydroxyl's O", "neighbours_(and_how_many_O_each_metal_has)": "Ga at 1.91 Å (5 O), Ga at 1.95 Å (5 O); H at 0.978 Å", "from_the_defect_Å": 0.98, "in_the_perfect_film": "Ga at 1.87 Å (5 O), Ga at 1.88 Å (5 O), In at 2.35 Å (6 O)", "moved_from_there_Å": 0.49, "in_the_perfect_film_in_r²SCAN": {"C_Q_MHz": 4.56, "η": 0.49}, "C_Q_MHz": {"r²SCAN": 6.68, "LAK": 6.49, "HSE06": 6.84}, "η": {"r²SCAN": 0.79, "LAK": 0.91, "HSE06": 0.76}}, {"nucleus": "⁷¹Ga of atom 63", "is": "the most changed metal within 4 Å", "neighbours": "O at 1.87, 1.91, 1.95, 1.95 and 2.04 Å; nearest metal In at 2.99 Å", "from_the_defect_Å": 2.52, "in_the_perfect_film": "O at 1.88, 1.90, 1.93, 1.95 and 2.12 Å; nearest metal In at 3.05 Å", "moved_from_there_Å": 0.2, "in_the_perfect_film_in_r²SCAN": {"C_Q_MHz": -17.8, "η": 0.83}, "C_Q_MHz": {"r²SCAN": 12.9, "LAK": 12.9, "HSE06": 13.2}, "η": {"r²SCAN": 0.42, "LAK": 0.4, "HSE06": 0.4}}], "other_atoms_within_4_Å": {"columns": "the atom (and its neighbours), its distance from the defect in Å, C_Q in MHz in the perfect film in r²SCAN, the same here in r²SCAN, LAK and HSE06, and η here in r²SCAN", "rows": ["O 141 (In3) 1.88 4.58 3.95 3.58 4.23 0.74", "Ga 58 (5 O) 2.39 16.4 15.4 15.6 15.9 0.69", "O 91 (In3Ga) 2.40 0.43 -0.85 -0.89 -0.81 0.50", "In 33 (5 O, was 6 O) 2.51 233 168 167 176 0.71", "In 0 (5 O) 2.58 180 -49 -50 -51 0.87", "O 111 (In3Ga) 2.60 2.06 2.23 2.15 2.30 0.13", "O 148 (InGa2) 3.18 5.32 5.19 4.83 5.37 0.58", "O 163 (In2Ga) 3.22 -4.25 -3.95 -3.69 4.21 0.98", "O 150 (In4) 3.23 3.27 3.14 3.04 3.21 0.49", "O 135 (In3, was In4) 3.23 4.01 5.23 4.82 5.51 0.02", "In 40 (6 O) 3.32 -174 141 139 147 0.98", "O 93 (In4) 3.55 2.59 2.65 2.26 2.92 0.60", "O 74 (In2Ga) 3.64 5.86 6.25 5.90 6.52 0.16", "O 126 (Ga3) 3.66 3.72 3.55 3.30 3.75 0.69", "O 168 (In2Ga2) 3.73 2.22 2.44 -2.34 2.59 0.98", "In 37 (5 O) 3.79 -157 -151 -148 -161 0.62", "In 4 (6 O) 3.80 -223 -245 -244 -258 0.24", "In 48 (6 O) 3.84 -31 84 83 88 0.11", "Ga 60 (5 O) 4.00 -14.2 -14.6 -14.7 -15.0 0.89"]}, "run_times": ["r²SCAN ground state, with core levels and field gradients, in VASP, 2 runs (180 to 181 atoms): 640 to 849 s each on 16 vCPUs (Intel Xeon).", "LAK ground state, with core levels and field gradients, in VASP (181 atoms): 784 s on 16 vCPUs (AMD EPYC).", "HSE06 ground state, with core levels and field gradients, in VASP (181 atoms): 2,551 s on 16 vCPUs (Intel Xeon)."]}